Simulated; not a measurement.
{"title": "Selective deposition: Mo(CO)₆ [hexacarbonylmolybdenum] on a layer of the inhibitor BuPO₃H₂ [butylphosphonic acid] on amorphous SiO₂ with 4.1 OH per nm²", "layer": {"each_molecule_binds_by": "BuPO₃H₂ + OH* → PC₄H₁₀O₃* + H₂O", "molecules_in_the_full_cell": 5, "molecules_per_nm2": 3.4, "note": "The layer is taken as given here, whether or not it would form and last at a process's temperature."}, "notation": "A star marks what is bound to the surface, and an inhibitor's group is written as its formula in square brackets.", "series": [{"series": "Selective deposition: Mo(CO)₆ [hexacarbonylmolybdenum] on a layer of BuPO₃H₂ [butylphosphonic acid] on each surface", "what_changes": "the surface"}, {"series": "Selective deposition: each precursor on a layer of BuPO₃H₂ [butylphosphonic acid] on amorphous SiO₂ with 4.1 OH per nm²", "what_changes": "the precursor"}, {"series": "Selective deposition: Mo(CO)₆ [hexacarbonylmolybdenum] on a layer of each inhibitor on amorphous SiO₂ with 4.1 OH per nm²", "what_changes": "the inhibitor"}], "method": {"slab": "The slab was cut from a glass that the learned potential PET-MAD-S 1.6 quenched from the melt, and that r²SCAN+rVV10 relaxed to zero stress. Its lower part is held, and the cut bonds there are capped with H or OH. That potential chose which silanols to condense, and annealed the top, and r²SCAN+rVV10 then chose among several forms. Learned potentials proposed the layer's packing. For this record DFT relaxed all but the 34 held atoms of the slab's 181 (Si₂₉P₅C₂₀H₅₇O₇₀), in a periodic cell of 12.05 by 12.04 Å at 91° (1.45 nm²) that is 32.5 Å high. Those atoms and that height are the full layer's.", "dft": "Plane-wave PAW DFT, with a cutoff of 540 eV (around which the plane waves fade out), the Γ point alone, Gaussian smearing of 0.01 eV and a dipole correction. Each gas is one molecule in a box, at the same cutoff. Structures were converged on r²SCAN+rVV10's own forces, to 0.05 eV/Å, or at worst 0.1, unless a doubt says otherwise, by our optimiser, in which a learned potential only chooses the next point. Each energy is then a single point with a search for lower electronic states, magnetic ones included. The values in HSE06-D3(BJ), optB88-vdW, rev-vdW-DF2 and ωB97M-V are such single points on r²SCAN+rVV10's structures, and not those methods' own minima or saddles.", "search": "The structures were proposed by the potential PET-MAD (PET-MAD-S 1.6, learned from r²SCAN without spin), with D3(BJ) added. For binding, the whole precursor was dropped on the layer from up to 30 starts, and the lowest were briefly annealed with the layer. A reaction's own start counts as bound too, unless the potential's way in to it has a hump that would hinder it. A lower start behind such a hump is noted, or listed as a reaction if it binds by over 1.8 eV. Each search's energies count from the lowest, in DFT, of a few forms of the layer alone, among them any lower one that it had itself made. These reactions were searched, unless a note says otherwise: the sort that is fastest on the clean face and up to two others, at the roomiest places that the layer leaves, and the likeliest of a few sorts of attack on the inhibitor. For each, the precursor was lowered into the layer from up to 30 starts, held with its bonds half made, and annealed. The lowest structures were climbed to saddles, or scanned along those bonds. Where the top was low, the precursor was also drawn back out by stages, to look for a higher point on its way in. DFT then converged the best path's top and its products, but didn't follow the path between them. A saddle has a negative curvature in DFT along the reacting bonds, and may have soft unstable motions besides. Where none was reached, the top is a structure that springs held, without the springs' energy, which can lie above or below the true saddle. Where the way in has a top too, the values are for the one whose free energy at 500 K is estimated to be higher, and each rate takes whichever is higher by its own method and temperature. A second learned potential also annealed some of the best structures, and its structure is used where DFT found that clearly lower. A lower pose or path, or another reaction altogether, may exist.", "states": "All of these are r²SCAN+rVV10's, unless a key names another method. An atom's number is its place in the cell, and a bonded neighbour is any atom within about 1.3 times the sum of the covalent radii, which at a saddle can be a mere contact. Energies count from the surface before the step, with any arriving gas far away. A slab's gap and edges are those of the whole thin slab at its k-points, surface states and underside included, so they aren't the material's own. The dipole is the whole cell's, and is positive where its positive end is on top. The room above a site is the mean distance to the inhibitors' nearest heavy atom from points 1.5, 3 and 4.5 Å above it, each counted up to 6 Å. Positions are those of the precursor and the atoms that hold it, with the vacuum along +z.", "rates": "Rates are by transition-state theory, from each named method's energies on r²SCAN+rVV10's structures, with a value for each temperature. The spread is the range of the methods' logarithms. rev-vdW-DF2 and optB88-vdW are close kin, so their agreement shows little. Gases are ideal, with their translation, rigid rotation, symmetry number and spin. Calculated vibrations are r²SCAN+rVV10's harmonic ones, of the whole molecule and of the surface's light atoms that it engages. A small imaginary one counts as real, and any under 50 cm⁻¹ is raised to that. Vibrations from the clean face are r²SCAN+rVV10's harmonic ones for the same sort of state without the inhibitor, so they leave out any entropy that crowding takes. Estimated vibrations come from a rule of ours, which turns a gas's rigid motions into soft vibrations and is fitted to calculated ones, so their prefactors are only typical ones. On 919 calculated states, most of them outside that fit, it misses the free energy's thermal part by 12% on average (about 13-fold in a rate at 280 °C), and by far more with bulky ligands, so it's shifted to match a like calculated state where there is one. For a bulky precursor that is bonded or reacting on an insulator's layer, that shift instead comes from fits of ours to how tightly its structure is held, made on about 4,000 calculated states. With each face left out in turn, they miss those states' thermal part by 5% on average (about threefold in a rate at 250 °C). They're less sure in the most crowded states, and at a top that is no saddle. Every site is taken to cover 0.2 nm², to match the calculated one, to ignore its neighbours and to trap each molecule that strikes it while it's empty. Desorption follows from that by detailed balance. “At once” marks a constant over kT/h, about 10¹³ s⁻¹, where this theory fails and no spread is given. A reaction's rate is how fast an unreacted site is converted for good, if that were its only reaction. A product can fall back until its by-product leaves, or until a further step uses it up, which is assumed to take a second. Only the time that a site spends unreacted is counted, so a rate can exceed that step's. The rate includes the wait for a molecule, so it can't exceed the collisions, and methods that all reach that limit may still differ on the barrier. Tunnelling, other conformers and a weakly bound molecule's free gliding are left out, so the spread isn't the whole error. These are single steps on an ideal face, and not rates of growth."}, "known_errors": ["This method's transition states missed our check against measurements: r²SCAN+rVV10 put 18 of 19, mostly of small molecules on silicon and metals, lower against the gas than experiments do, and was off by 0.38 eV on average (76% of their mean size, or 3.7 decades in a rate at 250 °C), and rev-vdW-DF2 by 0.30 eV (59%). A second check judged r²SCAN+rVV10's mean errors by pass marks that we fixed beforehand. Its measurements are mostly of small molecules, and its desorptions mostly of weakly bound ones, near 200 K. The 55 free-energy barriers to desorption from metals were 22% off, mostly too high, which passes, but is no better than guessing one value for all (rev-vdW-DF2 was 30% off, mostly too low, and misses). Without Au and Ag r²SCAN+rVV10's error is 32%, which would miss. The 31 on bare oxides and graphite were 18% off, which passes (rev-vdW-DF2 was 29% off, and misses). The 20 prefactors of desorption were 1.5 decades off, mostly too high, which only just passes, but is no better than guessing one value for all. The 16 free-energy barriers to a first reaction on metals were 26% off, mostly too low, which misses (rev-vdW-DF2 was 26% off, mostly too low, and misses). The 14 free-energy barriers to a layer's decomposition on metals were 51% off, mostly too high, which misses, and is no better than guessing one value for all (rev-vdW-DF2 was 50% off, and misses). The worst was four times too high, in a perfect layer that left its fragments no free site, and 3 more layers gave no value. The 10 chances that a precursor reacts at a collision were 4.2 decades off, too high in 8, which misses, and is no better than guessing one value for all (rev-vdW-DF2 was 4.0 decades off, too high in 8, and misses). About half of those references are our estimates from the dose that saturates a face, whereas the calculation is for its best site. The 12 chances that H₂ or CH₄ reacts at a collision with a metal were 1.6 decades off, too high in 12, which passes (rev-vdW-DF2 was 1.0 decades off, too high in 10, and passes). The 43 full layers' densities were 27% off, which misses. On metals the outcome was right for 42 of 43 molecules that react on heating, and 18 of 27 that leave whole, which misses. Another 5 of its slowest cases hadn't ended. No rate was checked for a precursor of Mo, Ru or Hf, on a native oxide, or for any precursor on a layer.", "The layer is one packing in a small periodic cell, on an ideal slab, and a missing molecule repeats in every cell. A real layer has a range of gaps, and boundaries and dirt, and can spread aside to make room. A co-reactant can also change it, as by hydrolysing a silane's remaining ligands. So these numbers don't say whether a real film grows. No barrier in a layer has been checked against a measurement.", "Forty cases on layers were searched again, from another seed and with twice the effort. In r²SCAN+rVV10, 76 bound states moved by 0.06 eV on average (5% of the binding), and three were lower by 0.2 to 0.9 eV. 126 reactions' tops moved by 0.15 eV (13% of their mean distance from the gas's level): 12 were lower by 0.2 to 1.3 eV, and 14 higher by 0.2 to 1.0. So the fastest rate at 250 °C moved over a hundredfold on 17 of 75 faces. Both searches share their potentials and their rules for sites, and can miss the same path.", "Outside the rates, energies are electronic ones, extrapolated to no smearing, with no zero-point, thermal or entropy terms and no spin–orbit coupling. They hold for this slab and coverage, and the slab's size wasn't varied for this case.", "These are calculated steps on ideal slabs, and no forecast of whether or where a film grows, even where the methods agree. A rule that we built on such steps called 22 of 50 published cases of selective deposition rightly (44%), where always saying “no selectivity” gets 25.", "The SiO₂ slab isn't in its lowest form. The values here count from the slab as it was prepared, unless they say otherwise."], "doubts": ["This is one patch of 1.5 nm² of one glass, whose sites differ from each other and from other patches'. It has strained small rings, and hollows about 5 Å deep."], "on_the_full_layer": {"the_layer_alone": {"room_above_the_roomiest_site_Å": 3.1, "gap_eV": {"r²SCAN+rVV10": 5.39, "HSE06-D3(BJ)": 6.38}, "band_edges_from_the_vacuum_eV": {"r²SCAN+rVV10": {"highest_filled": -7.12, "lowest_empty": -1.73}, "HSE06-D3(BJ)": {"highest_filled": -7.87, "lowest_empty": -1.49}}, "dipole_e_Å": -0.38}, "binding": {"value": {"quantity": "adsorption energy of the whole precursor, which is negative where it binds", "eV": {"r²SCAN+rVV10": -0.82, "HSE06-D3(BJ)": -0.82, "optB88-vdW": -1.02, "rev-vdW-DF2": -0.65, "ωB97M-V": -0.89}, "agreement": "The slab's 5 methods with dispersion agree on the sign, and span 0.37 eV, or 45% of r²SCAN+rVV10's value."}, "held_by": "no bond or hydrogen bond, going by distances", "shortest_distances_Å": {"its O to an inhibitor's H": 2.49}, "height_of_its_Mo_above_the_undisturbed_layer's_highest_heavy_atom_Å": -1.1, "bader_charge_of_the_bound_molecule_e": -0.03}, "reactions": [{"sort": "loss of its CO to the gas", "equation": "Mo(CO)₆ → Mo(CO)₅* + CO"}, {"sort": "an attack at a lone pair of the inhibitor's O", "equation": "[C₄H₁₀O₃P]* + Mo(CO)₆ → [C₄H₁₀O₃P]Mo(CO)₅* + CO"}], "rates": {"celsius": [150, 250, 350], "gas_pressure_Pa": 10, "log10_collisions_with_a_site_per_second": [4.2, 4.2, 4.1], "the_whole_molecule": {"vibrations": "estimated", "entropy_of_adsorption_J_per_mol_K_at_250_C_and_1_bar": -162, "desorption": {"log10_prefactor_per_second_at_250_C": 16.4, "arrhenius_activation_energy_eV_at_250_C": {"r²SCAN+rVV10": 0.6, "rev-vdW-DF2": 0.43, "optB88-vdW": 0.8, "HSE06-D3(BJ)": 0.6, "ωB97M-V": 0.67}, "log10_rate_constant_per_second": {"r²SCAN+rVV10": [9.3, 10.7, 11.6], "rev-vdW-DF2": [11.3, 12.3, 12.9], "optB88-vdW": [6.9, 8.7, 10.0], "HSE06-D3(BJ)": [9.3, 10.7, 11.6], "ωB97M-V": [8.4, 10.0, 11.0], "spread": [4.4, 3.6, 2.9]}}, "log10_share_of_sites_taken_if_it_did_not_react": {"r²SCAN+rVV10": [-5.1, -6.5, -7.5], "rev-vdW-DF2": [-7.1, -8.1, -8.8], "optB88-vdW": [-2.7, -4.6, -5.8], "HSE06-D3(BJ)": [-5.1, -6.5, -7.5], "ωB97M-V": [-4.2, -5.8, -6.9], "spread": [4.4, 3.5, 3.0]}}, "reactions": [{"equation": "Mo(CO)₆ → Mo(CO)₅* + CO"}, {"equation": "[C₄H₁₀O₃P]* + Mo(CO)₆ → [C₄H₁₀O₃P]Mo(CO)₅* + CO, where the inhibitor's group is in square brackets", "vibrations": "calculated and estimated", "over_its_transition_state_from_the_bound_molecule": {"log10_prefactor_per_second_at_250_C": 13.0, "arrhenius_activation_energy_eV_at_250_C": {"r²SCAN+rVV10": 1.34, "rev-vdW-DF2": 1.36, "optB88-vdW": 1.31, "HSE06-D3(BJ)": 1.39, "ωB97M-V": 1.24}, "log10_rate_constant_per_second": {"r²SCAN+rVV10": [-3.0, 0.1, 2.2], "rev-vdW-DF2": [-3.2, -0.1, 2.0], "optB88-vdW": [-2.7, 0.3, 2.4], "HSE06-D3(BJ)": [-3.5, -0.4, 1.8], "ωB97M-V": [-1.8, 1.0, 2.9], "spread": [1.7, 1.4, 1.1]}}, "log10_reverse_rate_constant_per_second": {"r²SCAN+rVV10": [9.0, 9.8, 10.2], "rev-vdW-DF2": [9.8, 10.4, 10.8], "optB88-vdW": [9.7, 10.3, 10.7], "HSE06-D3(BJ)": [9.6, 10.2, 10.6], "ωB97M-V": [8.4, 9.3, 9.8], "spread": [1.4, 1.1, 1.0]}, "desorption_of_its_by_product": {"log10_rate_constant_per_second": {"r²SCAN+rVV10": ["at once", "at once", "at once"], "rev-vdW-DF2": ["at once", "at once", "at once"], "optB88-vdW": [12.9, "at once", "at once"], "HSE06-D3(BJ)": ["at once", "at once", "at once"], "ωB97M-V": ["at once", "at once", "at once"]}}, "log10_chance_that_a_colliding_molecule_reacts_before_it_leaves": {"r²SCAN+rVV10": [-12.3, -10.6, -9.4], "rev-vdW-DF2": [-14.5, -12.4, -10.9], "optB88-vdW": [-9.6, -8.4, -7.6], "HSE06-D3(BJ)": [-12.8, -11.0, -9.8], "ωB97M-V": [-10.2, -9.0, -8.0], "spread": [4.9, 4.0, 3.3]}, "log10_rate_per_site_per_second_if_it_were_the_only_reaction": {"r²SCAN+rVV10": [-8.1, -6.4, -5.3], "rev-vdW-DF2": [-10.3, -8.3, -6.8], "optB88-vdW": [-5.4, -4.3, -3.5], "HSE06-D3(BJ)": [-8.6, -6.9, -5.7], "ωB97M-V": [-6.0, -4.8, -3.9], "spread": [4.9, 4.0, 3.3]}}]}}, "on_the_layer_with_one_molecule_missing": {"the_layer_alone": {"room_above_the_roomiest_site_Å": 3.3, "gap_eV": {"r²SCAN+rVV10": 5.56, "HSE06-D3(BJ)": 6.59}, "band_edges_from_the_vacuum_eV": {"r²SCAN+rVV10": {"highest_filled": -7.27, "lowest_empty": -1.71}, "HSE06-D3(BJ)": {"highest_filled": -8.05, "lowest_empty": -1.47}}, "dipole_e_Å": -0.33}, "binding": {"value": {"quantity": "adsorption energy of the whole precursor, which is negative where it binds", "eV": {"r²SCAN+rVV10": -0.86, "HSE06-D3(BJ)": -0.9, "optB88-vdW": -1.26, "rev-vdW-DF2": -0.77, "ωB97M-V": -0.99}, "agreement": "The slab's 5 methods with dispersion agree on the sign, and span 0.49 eV, or 57% of r²SCAN+rVV10's value."}, "held_by": "no bond or hydrogen bond, going by distances", "shortest_distances_Å": {"its C to an inhibitor's O": 2.92}, "height_of_its_Mo_above_the_undisturbed_layer's_highest_heavy_atom_Å": -1.7, "bader_charge_of_the_bound_molecule_e": -0.02}, "reactions": [{"sort": "loss of its CO to the gas", "equation": "Mo(CO)₆ → Mo(CO)₅* + CO"}, {"sort": "an attack at a lone pair of the inhibitor's O", "equation": "[C₄H₁₀O₃P]* + Mo(CO)₆ → [C₄H₁₀O₃P]Mo(CO)₅* + CO"}], "rates": {"celsius": [150, 250, 350], "gas_pressure_Pa": 10, "log10_collisions_with_a_site_per_second": [4.2, 4.2, 4.1], "the_whole_molecule": {"vibrations": "estimated", "entropy_of_adsorption_J_per_mol_K_at_250_C_and_1_bar": -162, "desorption": {"log10_prefactor_per_second_at_250_C": 16.4, "arrhenius_activation_energy_eV_at_250_C": {"r²SCAN+rVV10": 0.75, "rev-vdW-DF2": 0.65, "optB88-vdW": 1.14, "HSE06-D3(BJ)": 0.79, "ωB97M-V": 0.88}, "log10_rate_constant_per_second": {"r²SCAN+rVV10": [7.5, 9.2, 10.4], "rev-vdW-DF2": [8.6, 10.1, 11.1], "optB88-vdW": [2.8, 5.4, 7.2], "HSE06-D3(BJ)": [7.0, 8.8, 10.0], "ωB97M-V": [5.9, 7.9, 9.3], "spread": [5.8, 4.7, 3.9]}}, "log10_share_of_sites_taken_if_it_did_not_react": {"r²SCAN+rVV10": [-3.3, -5.1, -6.3], "rev-vdW-DF2": [-4.4, -6.0, -7.0], "optB88-vdW": [0.0, -1.3, -3.0], "HSE06-D3(BJ)": [-2.8, -4.6, -5.9], "ωB97M-V": [-1.7, -3.8, -5.2], "spread": [4.4, 4.7, 4.0]}}, "reactions": [{"equation": "Mo(CO)₆ → Mo(CO)₅* + CO"}, {"equation": "[C₄H₁₀O₃P]* + Mo(CO)₆ → [C₄H₁₀O₃P]Mo(CO)₅* + CO, where the inhibitor's group is in square brackets", "vibrations": "calculated and estimated", "over_its_transition_state_from_the_bound_molecule": {"log10_prefactor_per_second_at_250_C": 12.4, "arrhenius_activation_energy_eV_at_250_C": {"r²SCAN+rVV10": 1.23, "rev-vdW-DF2": 1.27, "optB88-vdW": 1.32, "HSE06-D3(BJ)": 1.27, "ωB97M-V": 1.38}, "log10_rate_constant_per_second": {"r²SCAN+rVV10": [-2.3, 0.5, 2.4], "rev-vdW-DF2": [-2.8, 0.1, 2.1], "optB88-vdW": [-3.4, -0.4, 1.7], "HSE06-D3(BJ)": [-2.7, 0.2, 2.1], "ωB97M-V": [-4.0, -0.9, 1.2], "spread": [1.7, 1.4, 1.2]}}, "log10_reverse_rate_constant_per_second": {"r²SCAN+rVV10": [6.3, 7.4, 8.1], "rev-vdW-DF2": [6.1, 7.2, 7.9], "optB88-vdW": [5.9, 7.0, 7.8], "HSE06-D3(BJ)": [5.6, 6.8, 7.6], "ωB97M-V": [4.6, 6.0, 6.9], "spread": [1.7, 1.4, 1.2]}, "desorption_of_its_by_product": {"log10_rate_constant_per_second": {"r²SCAN+rVV10": ["at once", "at once", "at once"], "rev-vdW-DF2": ["at once", "at once", "at once"], "optB88-vdW": [12.9, "at once", "at once"], "HSE06-D3(BJ)": ["at once", "at once", "at once"], "ωB97M-V": ["at once", "at once", "at once"]}}, "log10_chance_that_a_colliding_molecule_reacts_before_it_leaves": {"r²SCAN+rVV10": [-9.8, -8.7, -8.0], "rev-vdW-DF2": [-11.4, -10.0, -9.0], "optB88-vdW": [-6.1, -5.8, -5.5], "HSE06-D3(BJ)": [-9.7, -8.6, -7.9], "ωB97M-V": [-9.9, -8.8, -8.1], "spread": [5.3, 4.2, 3.5]}, "log10_rate_per_site_per_second_if_it_were_the_only_reaction": {"r²SCAN+rVV10": [-5.6, -4.6, -3.8], "rev-vdW-DF2": [-7.2, -5.9, -4.9], "optB88-vdW": [-3.4, -1.6, -1.4], "HSE06-D3(BJ)": [-5.5, -4.5, -3.8], "ωB97M-V": [-5.8, -4.7, -3.9], "spread": [3.8, 4.3, 3.5]}}]}}, "run_times": ["annealing of the layer with the learned potential PET-MAD and D3(BJ), 2 runs (165 to 181 atoms): 1,184 to 2,043 s each on 16 vCPUs (AMD EPYC).", "search for the precursor's poses on the layer with the learned potential PET-MAD and D3(BJ), 2 runs (178 to 194 atoms): 748 to 878 s each on 16 vCPUs (AMD EPYC).", "search for the precursor's reaction in the layer with the learned potential PET-MAD and D3(BJ), 4 runs (178 to 194 atoms): 2,334 to 5,005 s each on 16 vCPUs (AMD EPYC, Intel Xeon).", "r²SCAN+rVV10 relaxation of a molecule in the DFT code, with the learned potential PET-MAD choosing the steps, 2 runs (2 to 13 atoms): 14 to 85 s each on 8 vCPUs (AMD EPYC).", "r²SCAN+rVV10 single point of a molecule in the DFT code, with a search for lower electronic states, 2 runs (2 to 13 atoms): 18 to 46 s each on 8 vCPUs (AMD EPYC).", "r²SCAN+rVV10 relaxation, with the learned potential PET-MAD choosing the steps, 25 runs (165 to 194 atoms): 26 to 456 s each on 16 vCPUs (AMD EPYC, Intel Xeon).", "anneals by molecular dynamics, and relaxations with a learned potential, and not DFT, 6 runs (178 to 194 atoms): 64 to 199 s each on one shared H100.", "r²SCAN+rVV10 single point, with a search for lower electronic states, 17 runs (165 to 194 atoms): 91 to 478 s each on 16 vCPUs (AMD EPYC, Intel Xeon).", "r²SCAN+rVV10 search for a saddle in the DFT code, with the learned potential PET-MAD choosing the steps, 6 runs (178 to 194 atoms): 118 to 4,233 s each on 16 vCPUs (AMD EPYC, Intel Xeon).", "rev-vdW-DF2 single point, with a search for lower electronic states, 3 runs (165 to 194 atoms): 57 to 302 s each on 16 vCPUs (AMD EPYC, Intel Xeon).", "optB88-vdW single point, with a search for lower electronic states, 3 runs (165 to 194 atoms): 86 to 213 s each on 16 vCPUs (AMD EPYC, Intel Xeon).", "HSE06-D3(BJ) single point, with a search for lower electronic states (181 atoms): 22 s on one H200.", "ωB97M-V single point, with a search for lower electronic states (181 atoms): 36 s on one H200.", "rev-vdW-DF2 single point of a molecule in the DFT code, with a search for lower electronic states, 2 runs (2 to 13 atoms): 12 to 25 s each on 8 vCPUs (AMD EPYC).", "optB88-vdW single point of a molecule in the DFT code, with a search for lower electronic states, 2 runs (2 to 13 atoms): 10 to 25 s each on 8 vCPUs (AMD EPYC).", "HSE06-D3(BJ) single point of a molecule in the DFT code, with a search for lower electronic states (13 atoms): 9 s on one H200.", "ωB97M-V single point of a molecule in the DFT code, with a search for lower electronic states (13 atoms): 17 s on one H200.", "HSE06-D3(BJ) single point of a molecule in the DFT code, with a search for lower electronic states (2 atoms): 11 s on 8 vCPUs (AMD EPYC).", "ωB97M-V single point of a molecule in the DFT code, with a search for lower electronic states (2 atoms): 28 s on 8 vCPUs (AMD EPYC).", "rev-vdW-DF2 single points on 7 structures in the DFT code, with a search for lower electronic states, 2 runs (178 to 194 atoms): 1,106 to 1,955 s each on 16 vCPUs (Intel Xeon).", "optB88-vdW single points on 7 structures in the DFT code, with a search for lower electronic states, 2 runs (178 to 194 atoms): 1,107 to 1,140 s each on 16 vCPUs (Intel Xeon).", "HSE06-D3(BJ) single points on 7 structures in the DFT code, with a search for lower electronic states (194 atoms): 8,169 s on 16 vCPUs (Intel Xeon).", "ωB97M-V single points on 7 structures in the DFT code, with a search for lower electronic states (194 atoms): 8,419 s on 16 vCPUs (AMD EPYC).", "r²SCAN+rVV10 force constants by finite differences in the DFT code, 3 runs (165 to 194 atoms): 254 to 3,429 s each on 16 vCPUs (Intel Xeon).", "r²SCAN+rVV10 force constants by finite differences in the DFT code (13 atoms): 432 s on 8 vCPUs (AMD EPYC).", "r²SCAN+rVV10 held relaxation, with the learned potential PET-MAD choosing the steps, 2 runs (178 atoms): 74 to 77 s each on 16 vCPUs (AMD EPYC).", "HSE06-D3(BJ) single point, with a search for lower electronic states (165 atoms): 18 s on one H100.", "ωB97M-V single point, with a search for lower electronic states (165 atoms): 39 s on one H100.", "HSE06-D3(BJ) single points on 7 structures in the DFT code, with a search for lower electronic states (178 atoms): 122 s on one H100.", "ωB97M-V single points on 7 structures in the DFT code, with a search for lower electronic states (178 atoms): 304 s on one H100.", "HSE06-D3(BJ) single point, with a search for lower electronic states (194 atoms): 666 s on 16 vCPUs (Intel Xeon).", "ωB97M-V single point, with a search for lower electronic states (194 atoms): 935 s on 16 vCPUs (AMD EPYC)."]}